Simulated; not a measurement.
{"formula": "RuSbS", "space_group": "P2_1/c", "property": "self-trapping of a carrier as a small polaron", "of": {"carrier": "electron"}, "method": {"name": "r²SCAN supercell at one k-point, searched from several distortions in PBEsol, with the carrier's self-interaction avoided by taking its energy from an orbital of the distorted, neutral cell and its forces from a run with a twentieth of it, and corrected for the cell's size", "program": "VASP 6.6.1, with our DFT code for the permittivities, and pydefect 0.10.1 for the correction", "known_error": "In 34 cases in oxides and halides, of which only three were free holes, it agreed with measurement on whether a carrier traps itself."}, "notes": ["A starting distortion around a single atom was calculated for Ru and Sb, and for no other element.", "The values leave out spin–orbit coupling."], "caution": "The crystal's structure or ground state is in some doubt; see the notes after the results.", "values": {"trapping_energy_eV": 0.0}, "structure": {"cell": {"a": 6.221, "b": 6.158, "c": 6.232, "beta": 111.59}, "sites": [["Ru", "4e", 0.204, 0.0124, 0.1974], ["Sb", "4e", 0.3506, 0.6287, 0.1291], ["S", "4e", 0.1471, 0.1321, 0.8204]], "relaxed_in": "r²SCAN", "starting_structure": "a calculated one from the Materials Project"}, "ground_state": {"method": "r²SCAN", "program": "our DFT code", "energy_above_hull_meV_per_atom": 0, "magnetic_order": "none"}, "repeats": [{"of": "the study of self-trapping", "report": ["Our DFT code checked the electron's lowest localised state with r²SCAN, on VASP's structures and with its own PAW files. It didn't repeat the search or the permittivities. Its orbitals weren't examined, so only VASP's show that the electron is localised, and on which atoms. With VASP's values in brackets, the electron costs 0.10 eV more than a free one (0.10). Its hopping barrier is 0.00 eV (0.00), since a free electron needn't hop.", "Our DFT code only recomputed the energies on VASP's structures."], "run_times": {"this_calculation": ["Our DFT code, r²SCAN single point, 2 runs (72 atoms, 1 k-point): 61 s each on 4 vCPUs (Intel Xeon).", "Our DFT code, r²SCAN single point with band energies (12 atoms, 96 k-points, bands at 16 k-points): 23 s on 4 vCPUs (Intel Xeon).", "pydefect, finite-size charge corrections: 3 s on 4 vCPUs (AMD EPYC).", "Together these used 9.9 vCPU-minutes."]}}], "notes_on_the_results": {"notes": ["The supercell has 72 atoms, and its images lie 11.7 Å apart. In that cell, at one mean-value k-point, away from Γ, VASP relaxed five starting distortions with PBEsol, and then with r²SCAN the lowest that stayed localised and the likeliest that didn't. In r²SCAN, at that k-point, the undistorted cell's lowest empty orbital is 82% on Ru and 16% on S, counting only what lies within spheres about the atoms, which would miss much of it if it is s-like.", "No self-trapped electron was found. Held on a bonded pair of Ru that were 2.82 Å apart, it costs 0.10 eV more than a free electron at the conduction-band bottom, and is on the verge of spreading out. So the trapping energy is given as 0, though that cost is within this method's error. A large polaron, wider than the cell, isn't ruled out.", "The remaining notes are on the crystal's structure and ground state.", "Without spin–orbit coupling, a narrow gap in r²SCAN of a compound of Sb, Te, Hg or Tl can be too wide as well as too narrow."]}, "run_times": {"this_property": ["Our DFT code, r²SCAN single point (12 atoms, 40 k-points): 8 s on 4 vCPUs (Intel Xeon).", "Our DFT code, r²SCAN DFPT Γ-point phonons, permittivity and Born charges with their ground state (12 atoms, 5×5×5 k-mesh, further k-points of its own for the field's response): 84 s on 16 vCPUs (AMD EPYC).", "pydefect, finite-size charge corrections, 3 runs: 2 to 4 s each on 4 vCPUs (AMD EPYC), summing to 9 s."]}}